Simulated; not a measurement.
{"formula": "BaH2I", "space_group": "Amm2", "property": "refractive index and optical absorption", "method": {"name": "r²SCAN+rVV10 by independent particles, moved to HSE06's gap, without excitons, local fields, phonons or spin–orbit coupling", "program": "dft", "known_error": "In our tests on 54 crystals with direct gaps over 1.2 eV, it missed the refractive index measured below the gap by 3% on average, while Abbe numbers were about a quarter too high, and absorption near the edge was often only half the measured."}, "notes": ["Local fields would lower the index and the absorption most for light polarised perpendicular to its layers. In our tests on four layered semiconductors, that index less the one within the layers was 0.2 to 0.6 too high, so a large birefringence may be half the real one, and a small one many times too small or of the wrong sign. If p, d or f levels of I form a band edge, spin–orbit coupling mixes them, which can brighten a weak or forbidden transition, though not one that parity forbids, and can shrink the spread between polarisations.", "The onsets rest on HSE06's gap, which is too narrow in such halides, and leave out excitons, which lower a real edge and so take back part of that error. In our tests on five, that gap lay from 1.5 eV under the measured edge of absorption to 0.3 above it.", "Coordinates of k are in the reciprocal axes of the conventional cell.", "The remaining notes are on the crystal's structure and ground state.", "The gap in r²SCAN+rVV10 is typically 20 to 30% too narrow, by our tests."], "caution": "Some of these results are doubtful; see the notes after them.", "structure": {"cell": {"a": 4.594, "b": 4.614, "c": 19.293}, "sites": [["Ba", "2a", 0, 0, 0], ["Ba", "2b", 0.5, 0, 0.359], ["H", "2a", 0, 0, 0.4291], ["H", "2b", 0.5, 0, 0.929], ["H", "4d", 0, 0.0812, 0.1508], ["I", "2a", 0, 0, 0.7843], ["I", "2b", 0.5, 0, 0.5743]], "relaxed_in": "r²SCAN+rVV10", "starting_structure": "a calculated one from the Alexandria database"}, "values": {"refractive_index_at_long_wavelengths": 1.92, "electronic_permittivity": 3.68, "refractive_index_at_589_nm": 1.97, "refractive_index_at_589_nm_by_polarisation": {"along a": 1.99, "along b": 2.0, "along c": 1.93}, "birefringence_at_long_wavelengths": 0.063, "birefringence_at_589_nm": 0.064, "abbe_number": 23, "onset_of_direct_absorption_at_1_per_μm_eV": 4.79, "onset_above_band_gap_eV": 0.73, "onset_of_direct_absorption_at_10_per_μm_eV": 5.03, "direct_absorption_at_589_nm_per_μm": 0, "efficiency_of_an_ideal_solar_cell_0.5_μm_thick_by_direct_absorption_percent": 0.0}, "ground_state": {"method": "r²SCAN+rVV10", "program": "dft", "energy_above_hull_meV_per_atom": 33, "magnetic_order": "none"}, "notes_on_the_results": {"notes": ["Every transition is moved up by 0.53 eV, which makes the least direct gap 4.10 eV, as in HSE06. The band gap in HSE06 is 4.06 eV, and without phonons nothing is absorbed between the two.", "The transition across r²SCAN+rVV10's least direct gap, at the zone-boundary point k = (0, 0, 1), is forbidden or nearly so: its Kane energy 2|p|²/m is under 0.01 eV. The first transition at that point whose mean Kane energy is 1 eV or more lies 0.92 eV higher.", "Direct absorption that is under 1 per μm, but can still matter in a thick piece, begins at the least direct gap of 4.10 eV.", "Some polarisation reaches 1 per μm at 4.77 eV, and at 4.86 eV all of them do, a spread of 0.09 eV. By axis, it is first reached at 4.79 eV along a, 4.86 eV along b and 4.77 eV along c.", "Up to 11 eV, the mean ε₂, smoothed by 0.1 eV, has peaks of 7.7 at 6.1 eV and 5.4 at 7.1 eV.", "Spin–orbit coupling, which is left out, narrows the least direct gap by 0.11 eV, and may move the onsets by as much.", "The remaining notes are on the crystal's structure and ground state.", "The crystal's relaxation began in space group Cm with 8 atoms in the primitive cell, and ended within 0.03 Å of the higher symmetry of space group Amm2."]}, "run_times": {"this_property": ["HSE06 single point with band energies (8 atoms, 30 k-points, bands at 3 k-points): 14 s on 16 vCPUs (Intel Xeon).", "r²SCAN+rVV10 single point with independent-particle optics (8 atoms, 72 k-points, 36-point k-mesh for the optics, 77 bands, k·p interpolation between the k-points): 67 s on 4 vCPUs (Intel Xeon).", "r²SCAN+rVV10 single point with independent-particle optics (8 atoms, 72 k-points, 1 k-point for the optics, 30 empty bands): 52 s on 4 vCPUs (Intel Xeon).", "Together these used 12 vCPU-minutes."]}}